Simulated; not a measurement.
{"formula": "VS2", "space_group": "P-3m1", "property": "thermal expansion", "method": {"name": "harmonic phonons by finite displacements in r²SCAN+rVV10", "program": "Our DFT code for the forces and phonopy 4.13 for the interpolation, with our own scripts for the force constants and sums", "known_error": "In our tests of r²SCAN, 11 of 136 crystals with a measured structure had an imaginary mode, and in 7 crystals whose lowest mode was at 20i to 73i cm⁻¹, VASP's lay within 9 cm⁻¹ of it."}, "notes": ["The electrons are smeared by 0.15 eV, which weakens any anomaly that comes from the Fermi surface.", "The k-points can move a metal's low modes far: in our tests a denser mesh raised one by half in one metal, and made a large imaginary one real in another.", "The spectrum is that of this magnetic state, and weak moments that the real metal lacks could hide an instability.", "The remaining notes are on the crystal's structure and ground state.", "A real form can lie above another if it is made at high pressure or temperature. DFT can also misrank two forms, as r²SCAN puts rutile above anatase, and hcp Co above bcc.", "r²SCAN+rVV10 can give a metal moments that are too large, or that the real one lacks, and can choose the wrong order."], "caution": "Some of these results are doubtful; see the notes after them.", "structure": {"cell": {"a": 3.257, "c": 5.747}, "sites": [["V", "1a", 0, 0, 0], ["S", "2d", "1/3", "2/3", 0.2472]], "relaxed_in": "r²SCAN+rVV10", "starting_structure": "a calculated one from the Materials Project"}, "values": {"mean_linear_expansion_at_300_K_1e-6_per_K": null}, "ground_state": {"method": "r²SCAN+rVV10", "program": "our DFT code", "energy_above_hull_meV_per_atom": 27, "magnetic_order": "ferromagnetic", "kind_of_order_is_decided_in_this_method": false}, "notes_on_the_results": {"notes": ["No expansion was calculated, since the quasi-harmonic approximation needs every phonon to be real.", "There are imaginary modes at 1 of the 4 wavevectors that were calculated. The lowest calculated mode is 27i cm⁻¹ at M. It has 80% of its kinetic energy on V and 20% on S. V moves furthest. So in r²SCAN the crystal would distort at 0 K, but that functional can invent such a mode in a magnetic metal. In our test it gave a stable ferromagnet (hcp Co) a mode of about 250i cm⁻¹ in two codes, where PBEsol has a real one at 266 cm⁻¹.", "The remaining notes are on the crystal's structure and ground state.", "Another structure of this formula, one from the Materials Project in space group P6_3/mmc, lies 13 meV per atom below the crystal.", "The magnetic order is undecided, since the lowest states are too close to rank with confidence.", "The V ions lie on a symmetry axis and, by a rough count from the net moment, may have their d level partly filled, and no run started from a Jahn–Teller distortion that alternates from ion to ion. So r²SCAN+rVV10 could have missed a gap that needs such a distortion, or an order of the orbitals or charges.", "The ground state's bands, in r²SCAN+rVV10, touch or overlap only slightly, and that functional can close a real gap."]}, "run_times": {"this_property": ["Our DFT code, r²SCAN+rVV10 single point, 7 runs (spin-polarised): from 28 s to 49 s (both of those: 3 atoms, 2,592 k-points) on 16 vCPUs (AMD EPYC), summing to 4.3 min.", "Our DFT code, r²SCAN+rVV10 single point, 21 runs (spin-polarised): from 29 s (6 atoms, 1,296 k-points) to 1.8 min (6 atoms, 3,456 k-points) on 16 vCPUs (AMD EPYC), summing to 24 min.", "phonopy, phonon spectrum and thermal properties from given force constants (3 atoms): 2 s on 4 vCPUs (AMD EPYC).", "phonopy, phonon density of states from given force constants (3 atoms): 1 s on 4 vCPUs (AMD EPYC).", "Together these used 7.5 vCPU-hours."]}}